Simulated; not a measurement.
{"formula": "AgCu2NbSe4", "space_group": "P-42m", "property": "point defect", "of": {"defect": "N on Se's site"}, "method": {"name": "DD-RSH-CAM supercell at one k-point, with the atoms held where r²SCAN+rVV10 left them after a search in PBEsol, and corrected for its size", "program": "VASP 6.6.1, with our DFT code for the band gap and the permittivities, and pydefect 0.10.1 for the correction", "known_error": "Four deep acceptors' levels were 0.4 to 1.2 eV deeper than measured."}, "notes": ["Charges from +3 to −1 were calculated, in a supercell of 48 atoms whose images lie 10.0 Å apart. There, at one mean-value k-point, away from Γ, VASP relaxed 14 defect structures with PBEsol, and then, with r²SCAN+rVV10, the best at each charge that the defect held. A relaxation stops, often at its first step in the second functional, once it is predicted to gain under 4 meV more in the first or 8 meV in the second, and that gain is counted. One that runs out of steps may have up to 50 meV left. The size correction (after Kumagai and Oba) uses a static permittivity of 6.4 to 7.2 by axis.", "Only the nearest neighbours are listed, so longer bonds may be left out.", "The remaining notes are on the crystal's structure and ground state.", "r²SCAN+rVV10 puts Cu's and Ag's filled d levels too high, so such a compound's gap is typically 0.6 to 1.1 eV too narrow, and can close."], "caution": "Some of these results are doubtful; see the notes after them.", "values": {"host_band_gap_eV": 2.47, "stable_charges": [0, -1], "transition_levels": [{"charges": "0/-1", "above_valence_band_eV": 1.07, "below_conduction_band_eV": 1.4}]}, "structure": {"cell": {"a": 5.649, "c": 6.034}, "sites": [["Ag", "1a", 0, 0, 0], ["Cu", "2f", 0.5, 0, 0.5], ["Nb", "1c", 0, 0, 0.5], ["Se", "4n", 0.2566, 0.2566, 0.274]], "relaxed_in": "r²SCAN+rVV10", "starting_structure": "a calculated one, made by putting other elements into a structure from the Materials Project or the Crystallography Open Database and relaxing it with the learned potential PET-OMat"}, "ground_state": {"method": "r²SCAN+rVV10", "program": "our DFT code", "energy_above_hull_meV_per_atom": 0, "magnetic_order": "none"}, "notes_on_the_results": {"notes": ["VASP then ran DD-RSH-CAM on three of the defect's structures and on the perfect cell, with the atoms held. Those are the states that were stable in r²SCAN or might become so, and the hybrid hasn't tested any other charge. The valence-band top is the perfect cell's highest level, moved by r²SCAN's step from its k-point to the true top, and the gap of 2.5 eV is DD-RSH-CAM's by our DFT code. DD-RSH-CAM's share of exact exchange falls from 100% at short range to 15% at long range, which is the inverse of the crystal's electronic permittivity, and is half way between at 0.4 Å. Where a band edge is made of d levels whose shell isn't full, DD-RSH-CAM's gap can be far too wide: by 1 to 3 eV in the monoxides from MnO to NiO (Liu et al., 2020, J. Phys.: Condens. Matter 32, 015502). In our tests it is 0.7 eV too wide in TiO₂, whose shell is empty, and in LiCoO₂, whose cobalt has no moment, it is 6.5 eV where HSE06 gives 4.2. In our tests DD-RSH-CAM gives Cu₂O its measured gap, but makes those of CuCl, CuBr and CuI 0.5 to 0.8 eV too wide.", "As the Fermi level rises through the gap, the defect's charge goes from 0 to −1. (0/−1) lies 1.07 eV above the valence-band top and 1.40 eV below the conduction-band bottom. No positive state was found to be stable in the gap (though the crossing (+1/0) lies only 0.30 eV inside the valence band).", "Counting from the valence-band top, the study from r²SCAN+rVV10's energies, in HSE06's gap of 2.0 eV, has (0/−1) at 0.32 eV. That puts (0/−1) 1.70 eV below HSE06's conduction-band bottom. Not all of that study's levels are settled.", "At a charge of −1, it has 1 Nb at 1.87 Å, 2 Cu at 2.01 Å and 1 Ag at 2.32 Å, where Se had 2 Cu at 2.42 Å, 1 Nb at 2.46 Å and 1 Ag at 2.63 Å, and lies 0.6 Å off the site. At a charge of 0, with one unpaired electron and 82% of the atoms' spin on one Cu, it has 1 Nb at 1.89 Å, 2 Cu at 1.98 Å and 1 Ag at 2.32 Å, where Se had 2 Cu at 2.42 Å, 1 Nb at 2.46 Å and 1 Ag at 2.63 Å, and lies 0.6 Å off the site.", "At a charge of −1, DD-RSH-CAM leaves a force of 1.7 eV/Å, net of any in the perfect cell, on an atom, so that state might gain up to some tenths of an eV by relaxing."]}, "run_times": {"this_property": ["Our DFT code, r²SCAN DFPT permittivity and Born charges with their ground state (8 atoms, 5×5×5 k-mesh, further k-points of its own for the field's response): 19 s on 16 vCPUs (AMD EPYC).", "Our DFT code, RPA@r²SCAN dielectric matrix at one q-point with its ground state (8 atoms, 2 k-points, 803 empty bands, 150 eV screening cutoff): 17 s on 16 vCPUs (Intel Xeon).", "Our DFT code, DD-RSH-CAM single point (8 atoms, 5×5×5 k-mesh): 1.7 min on 16 vCPUs (Intel Xeon).", "Our DFT code, DD-RSH-CAM's screened stand-in single point with band energies (8 atoms, 5×5×5 k-mesh, bands at 8 k-points): 5.2 min on 16 vCPUs (Intel Xeon).", "Our DFT code, r²SCAN single point, 2 runs (8 atoms): 7 s (48 k-points) and 19 s (192 k-points) on 4 vCPUs (AMD EPYC).", "Our DFT code, r²SCAN single point with band energies, 2 runs (8 atoms, 48 k-points): 14 s (bands at 20 k-points) and 38 s (bands at 41 k-points) on 4 vCPUs.", "Our DFT code, HSE06 single point with band energies (8 atoms, 5×5×5 k-mesh, bands at 7 k-points): 2.3 min on 16 vCPUs (Intel Xeon).", "Our DFT code, r²SCAN single point with band energies (8 atoms, 5×5×5 k-mesh, bands at 4 k-points): 8 s on 4 vCPUs (AMD EPYC).", "Our DFT code, r²SCAN DFPT Γ-point phonons, permittivity and Born charges with their ground state (8 atoms, 5×5×5 k-mesh, further k-points of its own for the field's response): 36 s on 16 vCPUs (Intel Xeon).", "pydefect, finite-size charge corrections, 18 runs: 2 to 4 s each on 4 vCPUs (AMD EPYC), summing to 47 s.", "Its runs, timed or not, include those on the perfect crystal, and the semilocal search for the defect's structures."]}}